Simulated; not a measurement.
{"formula": "Na4GeO4", "space_group": "P-1", "property": "refractive index and optical absorption", "method": {"name": "r²SCAN by independent particles, moved to HSE06's gap, without excitons, local fields, phonons or spin–orbit coupling", "program": "dft", "known_error": "In our tests on 54 crystals with direct gaps over 1.2 eV, it missed the refractive index measured below the gap by 3% on average, while Abbe numbers were about a quarter too high, and absorption near the edge was often only half the measured."}, "notes": ["The remaining notes are on the crystal's structure and ground state.", "The gap in r²SCAN is typically 20 to 30% too narrow, by our tests."], "structure": {"cell": {"a": 5.664, "b": 5.673, "c": 8.563, "alpha": 81.3, "beta": 71.41, "gamma": 68.08}, "sites": [["Na", "2i", 0.0197, 0.2661, 0.4353], ["Na", "2i", 0.1065, 0.7288, 0.1792], ["Na", "2i", 0.2593, 0.2432, 0.013], ["Na", "2i", 0.4483, 0.2399, 0.6038], ["Ge", "2i", 0.343, 0.721, 0.755], ["O", "2i", 0.1401, 0.5305, 0.8047], ["O", "2i", 0.2042, 0.9741, 0.6239], ["O", "2i", 0.3373, 0.4702, 0.3613], ["O", "2i", 0.3518, 0.846, 0.9273]], "relaxed_in": "r²SCAN", "starting_structure": "a calculated one from the Materials Project"}, "values": {"refractive_index_at_long_wavelengths": 1.59, "electronic_permittivity": 2.52, "refractive_index_at_589_nm": 1.61, "birefringence_at_long_wavelengths": 0.008, "birefringence_at_589_nm": 0.008, "abbe_number": 37, "onset_of_direct_absorption_at_1_per_μm_eV": 4.92, "onset_above_band_gap_eV": 0.26, "onset_of_direct_absorption_at_10_per_μm_eV": 5.34, "direct_absorption_at_589_nm_per_μm": 0, "efficiency_of_an_ideal_solar_cell_0.5_μm_thick_by_direct_absorption_percent": 0.0}, "ground_state": {"method": "r²SCAN", "program": "dft", "energy_above_hull_meV_per_atom": 0, "magnetic_order": "none"}, "notes_on_the_results": {"notes": ["Every transition is moved up by 1.08 eV, which makes the least direct gap 4.75 eV, as in HSE06. The band gap in HSE06 is 4.66 eV, and without phonons nothing is absorbed between the two.", "The transition across r²SCAN's least direct gap, at Γ, is weak: its Kane energy 2|p|²/m is 0.05 eV, as a mean over polarisations. That is summed over the 2 transitions within about 0.03 eV of the lowest. The first transition at that point whose mean Kane energy is 1 eV or more lies 0.18 eV higher.", "Some polarisation reaches 1 per μm at 4.87 eV, and at 5.02 eV all of them do, a spread of 0.16 eV. The first polarisation lies at 40° from b and the last at 41° from c, 82° apart.", "Up to 12 eV, the mean ε₂, smoothed, has a peak of 2.1 at 9.8 eV.", "The onsets share the error of HSE06's gap. In our tests on crystals other than halides to which it gave 4 to 6 eV, HSE06 missed 14 measured band gaps by 0.4 eV on average, nearly always too narrow, and 28 edges of absorption by as much, either way."]}, "run_times": {"this_property": ["HSE06 single point with band energies (18 atoms, 24 k-points, bands at 6 k-points): 24 s on 16 vCPUs (AMD EPYC).", "r²SCAN single point with independent-particle optics, 2 runs (18 atoms, 75 k-points): 9 s (1 k-point for the optics, 31 empty bands) and 2.2 min (53 empty bands) on 16 vCPUs (AMD EPYC).", "Together these used 44 vCPU-minutes."]}}